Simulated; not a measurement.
{"reaction": "[Cr(H₂O)₆]³⁺ + C₃H₃N₂⁻ ⇌ [Cr(C₃H₄N₂)(OH)(H₂O)₄]²⁺ + H₂O", "what": "Binding of C₃H₃N₂⁻, to give Cr(III) with 1 × pyrazole, at a net charge of +2", "ligand": {"name": "pyrazole", "as_a_neutral_molecule": "C₃H₄N₂", "SMILES_without_its_movable_protons,_and_with_its_donors_numbered": "c1cc[n-:1][n:2]1"}, "about": "An equilibrium in water at 25 °C and infinite dilution, of the sort that decides what wet etches, cleans and polishes dissolve and keep in solution. A complex here has one central atom, and is given in its lowest form found, with whatever number of bound waters that has. Ions and ligands are crossed to fill series, so many of these species would really precipitate, polymerise or react further, or form too slowly to be seen, and none of that is considered.", "series": ["Binding of C₃H₃N₂⁻, to give M(III) with 1 × pyrazole, at a net charge of +2", "Binding of L, with a charge of −1, to give Cr(III) with 1 × L, at a net charge of +2", "Binding of C₃H₃N₂⁻, to give Cr(III) with n × pyrazole, at a net charge of +3 − n"], "method": {"solvent": "There are two models of the water, both inside a continuum. The fuller one gives each solute 12 explicit outer waters, beyond any that are bound to its centre. The other has no outer waters. The continuum has no hydrogen bonds, and hydrates small or highly charged ions too weakly, so without outer waters a reaction that neutralises charge is often too favourable by many powers of ten.", "structures": "The learned potential OrbMol-v2, with a cheap continuum and corrections from DFT, searched the number of bound waters, the donors, the protons' places, the shape and the conformation. The lowest forms were then relaxed in B3LYP-D4 by PySCF, in C-PCM water with SMD's radii, with def2-SVP on H to F, def2-TZVP on heavier atoms (less the main groups' f functions), and diffuse functions on N, chalcogens and halogens. They were ranked by their free energy in ωB97M-V, the main method, less 8 kJ/mol for each bound water, which is our estimate of its gain from outer waters. The lowest was given outer waters, as were any close second and any likely form with one or two more bound waters, which may last only among outer ones. The lowest of those was then taken, by that method and the potential's vibrations, or by DFT's own where those were in doubt. It's used in every method. The model with no outer waters uses the form from which that cluster was begun, which needn't be its own lowest. Except under its clusters, a species is described below as it is with no outer waters.", "outer_waters": "The learned potential searched about 250 arrangements of the outer waters on that form, and B3LYP-D4 relaxed the whole of the likeliest cluster in which the solute keeps its protons and ligands. Its vibrations are from one-sided differences of DFT's forces, less the potential's estimate of their anharmonic error. A solute X has the chemical potential of X(H₂O)₁₂, less that of (H₂O)₁₂ at a twelfth of the liquid's concentration. One minimum so stands for the liquid's many arrangements. Bound waters may come off as it relaxes, which leaves more than 12 outer ones, and those further ones are subtracted at water's own chemical potential. The solute's conformation isn't searched again among the waters, so it may keep an inner hydrogen bond that they would really open. A free ligand, or an ion with only water's ligands, usually has the mean of two or three independent searches. Any CCSD(T) value with outer waters is ωB97M-V's, plus what CCSD(T) changes in the reaction without them, in which each proton is for this counted as H₃O⁺ less H₂O. There is none if a species has another form among the waters.", "free_energies": "All methods share the terms for nuclear motion: a rigid rotor with B3LYP-D4's unscaled harmonic vibrations, from differences of its forces, with Grimme's free-rotor entropy for modes under about 100 cm⁻¹. Small imaginary wavenumbers, which waters' nearly free turns often give, count as real. The terms include the spin's multiplicity and the symmetry number, which for a complex and its clusters is that of its donors on the nearest ideal polyhedron, halved if it's chiral and its ligand isn't. A linear complex has the whole molecule's, if that is larger. Other forms, conformers and orbital degeneracy aren't counted. Solutes are at 1 mol/L, and water is the pure liquid.", "energies": "Final energies are single points by PySCF, in the def2-TZVPD basis with density fitting, in SMD's continuum of water at 25 °C, with SMD18's radii for Br and I and at least 2 Å for each metal. Elements past Kr have def2's scalar-relativistic core potentials, and there is no other relativity, no spin–orbit coupling and no counterpoise correction. The second continuum is C-PCM, with 1.2 times the van der Waals radii (1.32 Å for H, and at least 2.4 Å for metals) and no surface tensions. The values in a vacuum are on the same structures. There most ions with two or more negative charges don't bind their last electrons, which only the basis holds in. Open shells are unrestricted. Several fillings of the centre's open shell were tried where its levels lie close.", "water": "With outer waters, a water molecule's chemical potential is the step from (H₂O)₁₂ to (H₂O)₁₃, by the means of about 16 searches of each. Without them, it's that of one molecule in the continuum, at 55.34 mol/L.", "properties": "Charges, spins and Wiberg's bond orders are of ωB97M-V's orbitals in SMD, in intrinsic atomic orbitals that are built on the free atoms' Hartree–Fock orbitals. The frontier levels are that calculation's too, where the lowest empty one is often a diffuse state, and the dipole is about the centre of mass.", "tests": "Of 464 species that were searched again with twice the starts, 13 came out over 14 kJ/mol lower with outer waters, which is 2.5 powers of ten in a constant, and 13 as much higher. The largest fall was 25 kJ/mol. Of 925 searches of outer waters on ions that had several, 1 ended over 25 kJ/mol above their middle one, or the lower of two. Such a stray is left out, but wouldn't be noticed in a complex with a ligand, which nearly always has only one. In 189 reactions with no outer waters, ωB97M-V/def2-QZVPPD was 2.9 kJ/mol from the main method on average (4.2% of their free energies' mean size). In 189 reactions with no outer waters, ωB97M-V by Psi4 was 0.9 kJ/mol from the main method on average (1.3% of their free energies' mean size).", "runs": "The runs below include those on rival forms, whose warnings needn't apply to the forms that are used."}, "results": [{"model": "with 12 outer waters", "equation": "[Cr(H₂O)₆]³⁺ + C₃H₃N₂⁻ ⇌ [Cr(C₃H₄N₂)(OH)(H₂O)₄]²⁺ + H₂O", "known_error": "Against 553 binding constants that were measured, or follow from measured constants, ωB97M-V's values with 12 outer waters were 2.5 powers of ten off on average (50% of their mean size), with a mean error of +1.8. The other methods' average misses were: PBE0-D3(BJ) 3.3, r²SCAN-D4 2.9, CCSD(T) 2.5 (on 131). Between like-charged cases that differ only in the ion or the ligand, the 2741 changes were off by 67% of their measured mean size, and 92% of the 1754 of a power of ten or more had the right sign. Within one oxidation state, the 2708 changes were off by 67% of their measured mean size, and 92% of the 1736 of a power of ten or more had the right sign. The check of ωB97M-V, whose marks were 2 powers of ten, 50% and 85%, was missed. For the 270 with a ligand that we class, like this one, as binding by one donor, the mean error was +0.3, with a standard deviation of 1.9. For the 51 with this case's charges, the mean error was +0.3, with a standard deviation of 2.1. For the 16 with this ion, the mean error was +0.8, with a standard deviation of 3.0. Too few have this ligand to give an error for those.", "scatter": "Independent searches of one solute's outer waters scatter by about 6 kJ/mol, which here is a standard deviation of about 1.3 in the value.", "log₁₀ K of binding": {"ωB97M-V": 15.6, "PBE0-D3(BJ)": 15.3, "r²SCAN-D4": 14.4}, "agreement": "The 3 methods agree in sign, and span 1.2, or 8% of ωB97M-V's value. They share the structures and the model of the water, whose errors aren't in that spread."}, {"model": "with no outer waters", "equation": "[Cr(H₂O)₆]³⁺ + C₃H₃N₂⁻ ⇌ [Cr(C₃H₄N₂)(OH)(H₂O)₄]²⁺ + H₂O", "known_error": "Against 553 binding constants that were measured, or follow from measured constants, ωB97M-V's values with no outer waters were 9.3 powers of ten off on average (185% of their mean size), with a mean error of +9.3. The other methods' average misses were: PBE0-D3(BJ) 10.0, r²SCAN-D4 10.1, LC-ωPBE-D3(BJ) 10.4, CCSD(T) 9.1 (on 188). Between like-charged cases that differ only in the ion or the ligand, the 2741 changes were off by 121% of their measured mean size, and 93% of the 1754 of a power of ten or more had the right sign. Within one oxidation state, the 2708 changes were off by 120% of their measured mean size, and 93% of the 1736 of a power of ten or more had the right sign. The check of ωB97M-V, whose marks were 2 powers of ten, 50% and 85%, was missed. For the 270 with a ligand that we class, like this one, as binding by one donor, the mean error was +6.9, with a standard deviation of 5.1. For the 51 with this case's charges, the mean error was +10.5, with a standard deviation of 5.4. For the 16 with this ion, the mean error was +14.1, with a standard deviation of 9.2. Too few have this ligand to give an error for those.", "log₁₀ K of binding": {"ωB97M-V": 27.8, "PBE0-D3(BJ)": 29.3, "r²SCAN-D4": 29.2, "LC-ωPBE-D3(BJ)": 30.3}, "agreement": "The 4 methods agree in sign, and span 2.5, or 9% of ωB97M-V's value. They share the structures and the model of the water, whose errors aren't in that spread.", "in_another_continuum": {"ωB97M-V in C-PCM": 37.2}}], "free_energy's_parts_kJ_per_mol": {"ωB97M-V energy in a vacuum": -1521.7, "ωB97M-V SMD solvation": 1352.7, "B3LYP-D4 nuclear motion, with spin and symmetry": 10.2, "total with no outer waters": -158.8, "ωB97M-V change to the model with outer waters": 70.0, "total with 12 outer waters": -88.9}, "species": [{"species": "[Cr(H₂O)₆]³⁺", "spin": "quartet", "spins_tried": ["quartet"], "ωB97M-V_⟨S²⟩": 3.763, "coordination_number": 6, "shape": "octahedral", "bonds_to_the_centre": [{"donor": "H₂O", "B3LYP-D4_lengths_Å": [1.988, 1.991, 1.991, 1.993, 1.995, 1.996], "ωB97M-V_bond_orders": [0.37, 0.37, 0.37, 0.37, 0.36, 0.36]}], "ωB97M-V_charges_e": {"Cr": 1.64, "H₂O, on average": 0.23}, "ωB97M-V_spin_on_the_centre": 2.94, "most_positive_proton": {"on": "O", "ωB97M-V_charge_e": 0.457, "B3LYP-D4_bond_length_Å": 0.974}, "ωB97M-V_levels_eV": {"highest filled": -12.449, "lowest empty": -0.584}, "ωB97M-V_dipole_D": 4.31, "ωB97M-V_SMD_solvation_energy_kJ_per_mol": -1988.0, "B3LYP-D4_zero_point_energy_kJ_per_mol": 400.4, "symmetry_number": 24, "searched": {"relaxations by the learned potential": 264, "constitutions ranked by DFT": 5, "forms that DFT began to relax": 3}, "its_clusters_with_outer_waters": [{"hydrogen_bonds_given_to_the_outer_waters": 12, "hydrogen_bonds_taken_from_them": 3, "ωB97M-V_charge_on_them_e": 1.01, "B3LYP-D4_bonds_to_the_centre_Å": {"H₂O": [1.98, 1.987, 1.99, 2.017, 2.017, 2.024]}, "ωB97M-V_chemical_potential_less_that_with_no_outer_waters_kJ_per_mol": -96.3}, {"hydrogen_bonds_given_to_the_outer_waters": 12, "hydrogen_bonds_taken_from_them": 2, "ωB97M-V_charge_on_them_e": 1.02, "B3LYP-D4_bonds_to_the_centre_Å": {"H₂O": [1.986, 1.995, 1.997, 2.0, 2.007, 2.009]}, "ωB97M-V_chemical_potential_less_that_with_no_outer_waters_kJ_per_mol": -104.4}, {"hydrogen_bonds_given_to_the_outer_waters": 12, "hydrogen_bonds_taken_from_them": 2, "ωB97M-V_charge_on_them_e": 1.03, "B3LYP-D4_bonds_to_the_centre_Å": {"H₂O": [1.986, 1.988, 1.999, 2.001, 2.006, 2.012]}, "ωB97M-V_chemical_potential_less_that_with_no_outer_waters_kJ_per_mol": -103.5}]}, {"species": "C₃H₃N₂⁻", "spin": "singlet", "ωB97M-V_most_negative_donor's_charge_e": -0.42, "ωB97M-V_levels_eV": {"highest filled": -8.296, "lowest empty": 1.529}, "ωB97M-V_dipole_D": 5.04, "ωB97M-V_SMD_solvation_energy_kJ_per_mol": -266.8, "B3LYP-D4_zero_point_energy_kJ_per_mol": 150.2, "symmetry_number": 2, "searched": {"relaxations by the learned potential": 132, "constitutions ranked by DFT": 1, "forms that DFT began to relax": 1}, "its_clusters_with_outer_waters": [{"hydrogen_bonds_given_to_the_outer_waters": 0, "hydrogen_bonds_taken_from_them": 4, "ωB97M-V_charge_on_them_e": -0.35, "ωB97M-V_chemical_potential_less_that_with_no_outer_waters_kJ_per_mol": -16.6}, {"hydrogen_bonds_given_to_the_outer_waters": 0, "hydrogen_bonds_taken_from_them": 4, "ωB97M-V_charge_on_them_e": -0.35, "ωB97M-V_chemical_potential_less_that_with_no_outer_waters_kJ_per_mol": -19.3}, {"hydrogen_bonds_given_to_the_outer_waters": 0, "hydrogen_bonds_taken_from_them": 4, "ωB97M-V_charge_on_them_e": -0.35, "ωB97M-V_chemical_potential_less_that_with_no_outer_waters_kJ_per_mol": -20.1}]}, {"species": "[Cr(C₃H₄N₂)(OH)(H₂O)₄]²⁺", "spin": "quartet", "spins_tried": ["quartet"], "ωB97M-V_⟨S²⟩": 3.768, "coordination_number": 6, "shape": "octahedral", "opposite_each_other": ["H₂O and H₂O", "H₂O and OH", "H₂O and ring N of C₃H₄N₂"], "bonds_to_the_centre": [{"donor": "ring N of C₃H₄N₂", "B3LYP-D4_lengths_Å": [2.022], "ωB97M-V_bond_orders": [0.43]}, {"donor": "OH", "B3LYP-D4_lengths_Å": [1.864], "ωB97M-V_bond_orders": [0.69]}, {"donor": "H₂O", "B3LYP-D4_lengths_Å": [2.028, 2.035, 2.044, 2.078], "ωB97M-V_bond_orders": [0.33, 0.32, 0.29, 0.25]}], "ωB97M-V_charges_e": {"Cr": 1.53, "C₃H₄N₂": 0.26, "H₂O, on average": 0.19, "OH": -0.53}, "ωB97M-V_spin_on_the_centre": 2.92, "the_ligands'_movable_protons_are_on": {"ring N": 1}, "most_positive_proton": {"on": "O", "ωB97M-V_charge_e": 0.449, "B3LYP-D4_bond_length_Å": 0.973}, "ωB97M-V_levels_eV": {"highest filled": -9.971, "lowest empty": 0.23}, "ωB97M-V_dipole_D": 9.88, "ωB97M-V_SMD_solvation_energy_kJ_per_mol": -871.3, "B3LYP-D4_zero_point_energy_kJ_per_mol": 491.9, "symmetry_number": 1, "searched": {"relaxations by the learned potential": 352, "constitutions ranked by DFT": 19, "forms that DFT began to relax": 9}, "B3LYP-D4_harmonic_wavenumbers_cm⁻¹": "41 53 68 105 109 132 148 154 155 169 180 186 198 210 235 246 260 291 360 382 397 423 434 446 499 528 595 608 648 661 674 698 710 728 788 796 901 922 944 963 1053 1069 1127 1209 1275 1392 1441 1522 1553 1575 1582 1588 1595 3268 3278 3286 3527 3716 3718 3722 3734 3782 3788 3790 3801 3811", "B3LYP-D4_atoms_Å": "Cr 0.000 0.000 0.000; C 4.026 -0.766 -0.586; C 4.146 -0.494 0.776; C 2.844 -0.201 1.206; N 1.993 -0.291 0.171; N 2.727 -0.634 -0.903; H 4.761 -1.039 -1.340; H 5.055 -0.506 1.373; H 2.478 0.068 2.193; O -2.008 0.362 -0.110; O -0.093 0.555 2.001; O -0.358 -1.897 0.619; O 0.084 -0.433 -1.811; O 0.330 1.968 -0.394; H -2.485 -0.044 -0.854; H -2.549 0.218 0.686; H -0.549 -0.045 2.615; H -0.406 1.452 2.205; H -1.251 -2.243 0.440; H 0.264 -2.587 0.328; H 2.245 -0.748 -1.797; H -0.264 -1.317 -2.012; H -0.394 2.429 -0.854; H 1.142 2.186 -0.886", "its_clusters_with_outer_waters": [{"hydrogen_bonds_given_to_the_outer_waters": 9, "hydrogen_bonds_taken_from_them": 2, "ωB97M-V_charge_on_them_e": 0.61, "B3LYP-D4_bonds_to_the_centre_Å": {"ring N of C₃H₄N₂": [2.048], "OH": [1.906], "H₂O": [1.991, 2.017, 2.032, 2.052]}, "ωB97M-V_chemical_potential_less_that_with_no_outer_waters_kJ_per_mol": -59.2}], "the_first_cluster's_B3LYP-D4_atoms_Å": "Cr 0.000 0.000 0.000; C 4.071 0.586 -0.623; C 4.063 1.168 0.643; C 2.730 1.077 1.077; N 1.986 0.480 0.136; N 2.812 0.190 -0.881; H 4.869 0.428 -1.345; H 4.907 1.598 1.176; H 2.274 1.408 2.006; O -1.974 -0.396 -0.117; O -0.333 0.962 1.781; O 0.366 -1.616 1.104; O 0.384 -0.848 -1.664; O -0.364 1.765 -0.938; H -2.293 -1.041 -0.803; H -2.453 -0.620 0.728; H -0.625 0.422 2.561; H -0.919 1.759 1.721; H -0.372 -2.272 1.264; H 1.192 -2.139 0.891; H 2.405 -0.274 -1.698; H 0.576 -1.805 -1.601; H -0.966 1.747 -1.745; H 0.430 2.321 -1.180; O -1.661 -4.313 -0.945; H -2.166 -3.596 -1.405; H -2.079 -5.148 -1.204; O -2.834 -2.117 -2.016; H -3.779 -2.074 -2.230; H -2.353 -1.718 -2.788; O -1.229 -0.767 -3.681; H -0.788 -1.060 -4.492; H -0.534 -0.787 -2.938; O -1.698 3.187 1.094; H -2.662 3.102 1.036; H -1.363 2.883 0.224; O -0.328 -3.059 4.111; H 0.634 -3.154 4.035; H -0.682 -3.359 3.246; O -1.906 1.772 -3.074; H -2.847 1.799 -2.841; H -1.748 0.861 -3.430; O 0.891 -3.671 -1.690; H 1.138 -4.091 -2.527; H -0.006 -4.019 -1.461; O 2.470 -3.078 0.435; H 3.215 -2.528 0.150; H 2.036 -3.385 -0.399; O 1.717 3.338 -1.496; H 1.505 4.005 -2.167; H 2.495 2.875 -1.846; O -1.569 -3.364 1.618; H -2.333 -2.760 1.734; H -1.687 -3.809 0.745; O -1.209 -0.495 3.876; H -0.817 -1.393 4.041; H -1.290 -0.065 4.740; O -3.182 -1.152 2.134; H -4.097 -0.917 2.349; H -2.619 -0.843 2.885"}], "run_times": ["a search by a learned potential (OrbMol-v2, with a cheap continuum), with single points by B3LYP-D4 in C-PCM water in PySCF, 3 runs (3 to 19 atoms): 18 to 192 s each on 8 vCPUs (AMD EPYC).", "relaxation of the likeliest forms by B3LYP-D4 in C-PCM water, in PySCF (19 atoms): 407 s on 8 vCPUs (AMD EPYC).", "a search by a learned potential (OrbMol-v2, with a cheap continuum), with single points and forces by B3LYP-D4 in C-PCM water in PySCF, 3 runs (19 to 24 atoms): 285 to 730 s each on 8 vCPUs (AMD EPYC).", "relaxation of the likeliest forms by B3LYP-D4 in C-PCM water, in PySCF, 2 runs (3 to 8 atoms): 17 to 24 s each on 4 vCPUs (AMD EPYC).", "vibrations by B3LYP-D4 in C-PCM water, in PySCF, 2 runs (3 to 8 atoms): 5 to 60 s each on 4 vCPUs (AMD EPYC).", "def2-TZVPD single points in PySCF, in four functionals in SMD water, and in ωB97M-V also in C-PCM and a vacuum, 9 runs (3 to 24 atoms): 11 to 1,556 s each on 4 vCPUs (AMD EPYC, Intel Xeon).", "vibrations by B3LYP-D4 in C-PCM water, in PySCF, 2 runs (19 to 24 atoms): 349 to 874 s each on 16 vCPUs (AMD EPYC, Intel Xeon).", "a search of outer waters by a learned potential (OrbMol-v2, with a cheap continuum), 7 runs (44 to 60 atoms): 581 to 1,929 s each on 32 vCPUs (AMD EPYC, Intel Xeon).", "relaxation with outer waters by B3LYP-D4 in C-PCM water, in PySCF, 6 runs (44 to 55 atoms): 412 to 1,339 s each on 16 vCPUs (AMD EPYC, Intel Xeon).", "vibrations with outer waters by B3LYP-D4 in C-PCM water, in PySCF, 16 runs (44 to 60 atoms): 1,230 to 3,892 s each on 32 vCPUs (AMD EPYC, Intel Xeon).", "def2-TZVPD single points in PySCF, in three functionals in SMD water, 6 runs (44 to 55 atoms): 518 to 2,023 s each on 16 vCPUs (AMD EPYC, Intel Xeon).", "relaxation of the likeliest forms by B3LYP-D4 in C-PCM water, in PySCF (24 atoms): 1,260 s on 16 vCPUs (AMD EPYC).", "relaxation with outer waters by B3LYP-D4 in C-PCM water, in PySCF (60 atoms): 1,546 s on 32 vCPUs (AMD EPYC).", "def2-TZVPD single points in PySCF, in three functionals in SMD water (60 atoms): 1,513 s on 32 vCPUs (AMD EPYC)."]}